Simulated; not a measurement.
{"formula": "Hf3ZrSb2P2", "space_group": "P3m1", "property": "Mössbauer parameters", "of": {"nucleus": "121Sb"}, "method": {"name": "r²SCAN", "program": "dft", "known_error": "In our tests its isomer shifts missed 16 measured ones by 0.5 mm/s on average, and its quadrupole couplings missed 83 measured ones of various elements, three of them Sb's, by 10% in the median."}, "notes": ["The parameters are for atoms at rest. Velocities are for the γ ray of 37.13 keV. The coupling is eQVzz, for the ground level's tabulated quadrupole moment Q of −543 mb (Stone, IAEA, INDC(NDS)-0833, 2021). A site's number counts its element's sites in the structure's order.", "The isomer shift is against InSb, from the density at the nucleus by a straight line that is fitted to the measured shifts of 16 sites. In our tests that line put InSb itself at +0.47 mm/s, and not at zero. How well it ranks similar crystals hasn't been tested.", "Spin–orbit coupling is left out, which can move the gradients at and beside Hf and Sb. In our tests it moved some heavy elements' by next to nothing, and Bi's in Bi₂Se₃ by over half."], "values": {"sites": {"Sb1": {"isomer_shift_mm_per_s": 1.45, "quadrupole_coupling_mm_per_s": 1.79, "Vzz_1e21_V_per_m2": -4.09, "asymmetry": 0, "Vzz_axis": "along c"}, "Sb2": {"isomer_shift_mm_per_s": 1.59, "quadrupole_coupling_mm_per_s": 1.41, "Vzz_1e21_V_per_m2": -3.22, "asymmetry": 0, "Vzz_axis": "along c"}}, "mean_isomer_shift_mm_per_s": 1.52}, "structure": {"cell": {"a": 3.815, "c": 13.157}, "sites": [["Hf", "1a", 0, 0, 0], ["Hf", "1a", 0, 0, 0.2933], ["Hf", "1b", "1/3", "2/3", 0.4973], ["Zr", "1b", "1/3", "2/3", 0.7936], ["Sb", "1a", 0, 0, 0.6438], ["Sb", "1b", "1/3", "2/3", 0.1468], ["P", "1c", "2/3", "1/3", 0.3953], ["P", "1c", "2/3", "1/3", 0.8991]], "relaxed_in": "r²SCAN", "starting_structure": "a calculated one from the Open Quantum Materials Database"}, "ground_state": {"method": "r²SCAN", "program": "dft", "energy_above_hull_meV_per_atom": 0, "magnetic_order": "none"}, "notes_on_the_results": {"notes": ["By Löwdin's projections, Sb1's valence shell holds 1.52 s and 3.72 p electrons, of which the p orbital along the axis of Vzz holds 1.28 electrons, and the two across it 1.22 each on average; Sb2's valence shell holds 1.50 s and 3.71 p electrons, of which the p orbital along the axis of Vzz holds 1.28 electrons, and the two across it 1.22 each on average. These counts move charge from anions to cations, so they compare only between sites with like neighbours, and to about 0.03 electron. In our tests an imbalance of under 0.2 electron followed the gradient poorly. In a few test crystals an s electron was worth about −19 mm/s of shift, and a p electron +1."]}, "run_times": {"this_property": ["r²SCAN single point with electric field gradients, 2 runs (8 atoms): 17 s (1,445 k-points) and 27 s (3,087 k-points) on 16 vCPUs (AMD EPYC).", "r²SCAN single point (8 atoms, 676 k-points): 44 s on 4 vCPUs (AMD EPYC).", "Together these used 15 vCPU-minutes."]}}